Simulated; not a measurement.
{"film": "amorphous In–Ga–Zn oxide (In:Ga:Zn = 1:2:1)", "defect": "an oxygen vacancy", "method": "Plane-wave PAW DFT in VASP 6.6.1, with the potentials In_d, Ga_d_GW, Zn, O and H, at 450 eV, in a periodic amorphous cell of about 72 metal atoms, made self-consistent at the one k-point (¼, ¼, ¼). Each run begins with a rough one in PBEsol, which in a charged cell gives a BRMIX warning, as it starts from neutral atoms. Every run is a single point at a structure that r²SCAN relaxed in our DFT code, in a cell that a learned potential had quenched. A defect's structure is a minimum from a search about one site. It needn't be the lowest there, nor its charge the stable one. The cell has one defect for about 100 O, and a uniform background cancels any charge. Its O are matched to the perfect film's by the least movement, which also names any vacant site, and a distance from the defect is from the nearest of that site and its H. r²SCAN and LAK are meta-GGAs, and HSE06 is a screened hybrid. A hyperfine coupling, as ESR or ENDOR sees it, is between the cell's one unpaired electron and a nucleus, with the atoms at rest, scalar relativity and no spin–orbit coupling. It has an isotropic (Fermi contact) part and a dipolar one, and its principal values include both. The core's polarisation is included for O, and left out for the metals. The nuclear g-factors are 5.586 for ¹H, −0.758 for ¹⁷O, 1.231 for ¹¹⁵In, 1.344 for ⁶⁹Ga and 0.350 for ⁶⁷Zn, from PySCF's table. An atom's spin is that within its own sphere, so the atoms' spins add up to less than one, and H's small sphere holds only about 37% of a neutral H atom's. The spread is the share of the atoms over which the spin lies, by the participation ratio of their spins' sizes. The pattern's standard deviation is that in field of all the ESR lines together, resolved splittings included, from the couplings of all the cell's In, Ga and H, taken as those isotopes, over all directions, at a g of 2 and in a much greater field. It isn't one line's width, and where one nucleus gives most of it, ESR may see separate lines. In, Ga and Zn count as bonded to O within 2.65, 2.35 and 2.5 Å, and to H within 2.45, 2.2 and 2.25, and H to O within 1.3. Sites with no such form, which can be most of them, give no value. Two sites that lead to one form count once, and a quantity is over those that have it in all its methods.", "film's_making": "The film is modelled by 8 cubic, periodic and stoichiometric cells of 171 atoms, with no surface and no hydrogen of their own. A learned potential cooled each from a melt, at 10 K/ps from 1,900 to 700 K, at no pressure. r²SCAN relaxed the cells to zero pressure, though a cube keeps a shear stress of about 1 GPa, and aged them: it put a vacancy (neutral, and +2) or a proton at each O, or a hydride beside each metal atom, relaxed, undid that and relaxed again, and kept any form that was over 0.04 eV lower with no O–O or metal–metal bond. A wider search can still find lower ones. A sputtered or ALD film isn't made so, and its structure may differ.", "known_errors": "Such a form is almost never the stable one, and many sites have none. Of about 2,100, 99% lay over the mean of the two neighbouring charges in HSE06, and a neutral H atom by 1.7 to 3.2 eV. In eight small radicals in r²SCAN, each element's largest principal values were on average within 3% of those of PySCF with all electrons. In another, whose spin lies in a p orbital of O, r²SCAN's isotropic part there was 50% too large, and HSE06's 4%. At a Zn with spin in its d shell, the core's term that is left out can exceed the isotropic coupling. In six defects' cells in r²SCAN, four k-points moved the largest isotropic coupling by at most 3%, though in three the gap closed, so a larger cell, which wasn't tried, might not hold the electron so. LAK's and HSE06's values are at r²SCAN's structure, and would differ at their own. No second code has repeated a film.", "lab_check": "Against the largest principal values at ten nuclei, of interstitial Zn in ZnSe, H in CaF₂, muonium in MgO and the radicals ZnH, GaO and InO, HSE06's median miss was 5%, with eight within 30%, which passes our bars of 15% and three quarters. r²SCAN's was 5%, and LAK's 6%. But the only Ga and In among them, in GaO and InO, were 46 and 68% too small in HSE06, 30 and 44% in r²SCAN, and 10 and 12% in LAK. We found no measured coupling of a vacancy, or in a film.", "summary_of": "Hyperfine couplings", "density_g/cm³": 5.66, "cells": 8, "the standard deviation of the whole ESR pattern at charge +1, in mT": {"values": 34, "how_many_of_those_are_of_a_form_that": {"lies over another that a wider search found at its site": 6, "relaxes to another structure in HSE06": 1, "is shallow in r²SCAN, and may ionise in a larger cell": 3}, "mean": {"r²SCAN": 188.6, "LAK": 190.3, "HSE06": 199.8}, "standard_deviation": {"r²SCAN": 179.9, "LAK": 186.0, "HSE06": 195.3}, "least": {"r²SCAN": 24.6, "LAK": 18.8, "HSE06": 19.4}, "most": {"r²SCAN": 712.6, "LAK": 740.3, "HSE06": 773.8}}, "¹¹⁵In's isotropic coupling at the metal with the most spin at charge +1, in MHz": {"values": 8, "how_many_of_those_are_of_a_form_that": {"is shallow in r²SCAN, and may ionise in a larger cell": 2}, "mean": {"r²SCAN": 4488, "LAK": 4572, "HSE06": 4842}, "standard_deviation": {"r²SCAN": 1778, "LAK": 1910, "HSE06": 1892}, "least": {"r²SCAN": 1451, "LAK": 1390, "HSE06": 1623}, "most": {"r²SCAN": 6941, "LAK": 7212, "HSE06": 7539}}, "⁶⁹Ga's isotropic coupling at the metal with the most spin at charge +1, in MHz": {"values": 25, "how_many_of_those_are_of_a_form_that": {"lies over another that a wider search found at its site": 6, "relaxes to another structure in HSE06": 1}, "mean": {"r²SCAN": 2077, "LAK": 2144, "HSE06": 2125}, "standard_deviation": {"r²SCAN": 948, "LAK": 998, "HSE06": 996}, "least": {"r²SCAN": 740, "LAK": 739, "HSE06": 757}, "most": {"r²SCAN": 3813, "LAK": 3916, "HSE06": 4026}}}